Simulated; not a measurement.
{"material": "amorphous SiO₂/largely crystalline HfO₂ with an oxide layer of 50% Li and 50% Nb", "family": "dipole layers between amorphous silica and largely crystalline hafnia", "design": {"dopant": "Li", "codopant": "Nb", "share": 50}, "added_cations_1e14_per_cm2": {"Li": 3.63, "Nb": 3.63}, "method": "Learned potentials made this structure. NEP89 quenched the two films, and PET-MAD relaxed them, and then, with every mass set to 25 u, melted the middle of the stack at 5000 K, held it at 3200 K for 4.5 ps, cooled it to 1400 K in 9 ps and then to 100 K, and relaxed it. r²SCAN at 500 eV (PAW, Γ point, dipole correction) then relaxed it for up to 12 steps, towards 0.12 eV/Å. Atoms tagged 0 stayed where the potentials put them, and those tagged 2 moved as one body. The undoped stacks' and crystalline oxides' values were calculated beforehand in the DFT code, with the same PAW files. A threshold shift is the vacuum step of a blank, which is the same stack with a layer of HfO₂, less this stack's.", "check_against_measurements": "This method missed its check: for six elements, differences between mean shifts were 0.32 V off, where 0.25 was allowed and predicting no change gives 0.44. That supports a large change's direction, and not its size. The other quantities are unchecked. No measured shift was compared for Li. No measured shift was compared for Nb.", "limits": "There is no silicon channel, gate metal or fixed charge, and the layer was put at the interface by hand. The potentials have no explicit long-range electrostatics. PET-MAD's energies favour large dipoles more than r²SCAN's do, so it probably exaggerates differences between layers. The slab's free faces can set its gap. The melt's height is fixed by an assumed volume for each oxide, which the added thickness mostly repeats.", "note": "This is one small glass. Its step scatters from glass to glass by 0.6 to 1.2 V, depending on the layer, so only the mean of many is a prediction. A state's shares are as the DFT code divides it among the atoms, and another division would give other shares.", "zero_of_the_shifts": "The blank only adds HfO₂ to HfO₂, which should shift nothing, yet its vacuum step lies 0.26 ± 0.05 V from that of the stack with no layer, for an unknown cause. So the zero of these shifts is unsure by about that much, and those from the blank were mostly more negative than the measured ones.", "threshold_shift_of_all_cells_V": {"mean": -0.575, "standard_error": 0.079, "cells": 125, "mean_from_the_stack_with_no_layer": -0.315}, "r2SCAN": {"vacuum_step_hafnia_less_silica_eV": -2.556, "slab_gap_eV": 1.414, "highest_filled_state_shares": {"O": 0.94, "Si": 0.06, "Hf": 0.0, "Nb": 0.0, "Li": 0.0}, "lowest_empty_state_shares": {"O": 0.32, "Si": 0.0, "Hf": 0.07, "Nb": 0.61, "Li": 0.0}, "threshold_shift_V": 1.266, "largest_force_left_eV_per_angstrom": 0.075, "dopants": {"Li": {"effective_coordination_number": 2.93, "oxygen_bond_angstrom": 2.004, "share_of_its_oxygens_on_Si": 0.71, "share_of_its_oxygens_on_Hf": 0.43}, "Nb": {"effective_coordination_number": 5.0, "oxygen_bond_angstrom": 1.941, "share_of_its_oxygens_on_Si": 0.38, "share_of_its_oxygens_on_Hf": 0.57}}, "Si_O_Si_bridges": 41, "oxygens_on_one_Si": 14, "O_O_bonds": 0}, "structure_from_the_learned_potentials": {"cell_angstrom": [10.5, 10.5, 29.0], "elements": "O O O Si O Si Si Si Si O O O Si O O Si O O Si O Si O O Si O Si O Si O Si O O O O O Si O O Si O Si O O O O O O Si O O O O O O O Si O Si Si Si Si O Si O O O O O Si O O O O Hf O Hf Hf O O O O O O O O O Hf Hf O O O Hf O Hf O O O O Hf O Hf O O O Hf O Hf Hf O O O O Hf Hf Hf O Hf Hf O Hf O O O Hf Hf Hf O O O Hf O Hf O O O O O O O O Hf O O O Nb O O O Nb Li Nb Li O O O O Li O O O O O Nb Li", "tags": "10100111100101111100001100001000111111010101001000010001111010110101010022122122122221112121112222212211211121221221111211112212122111212111122211111111111111111111", "positions_angstrom": [[1.705, 4.545, 10.731], [8.64, 5.703, 7.746], [2.09, 9.77, 9.413], [5.654, 4.928, 6.936], [6.681, 10.021, 9.046], [5.359, 0.396, 8.877], [5.274, 1.831, 14.264], [0.934, 4.179, 12.095], [0.964, 4.502, 9.236], [6.353, 4.644, 8.383], [8.553, 8.902, 7.628], [0.61, 2.605, 12.263], [1.719, 0.686, 8.727], [5.491, 1.487, 12.683], [7.908, 6.367, 12.321], [9.379, 10.315, 11.626], [4.385, 9.717, 8.31], [0.508, 0.039, 11.847], [2.967, 1.622, 6.158], [2.766, 3.223, 5.847], [8.082, 9.222, 9.125], [2.188, 3.916, 8.216], [7.932, 7.741, 9.883], [1.359, 1.368, 11.535], [8.873, 7.211, 5.599], [7.969, 4.474, 8.593], [9.904, 9.843, 5.587], [2.728, 4.519, 6.801], [9.345, 6.614, 14.395], [0.227, 0.651, 6.128], [0.451, 7.987, 6.969], [4.494, 1.259, 5.665], [4.444, 3.56, 11.563], [9.163, 10.014, 10.015], [7.876, 4.96, 10.176], [3.32, 8.768, 9.09], [1.422, 1.68, 9.943], [5.854, 6.454, 10.689], [8.563, 2.838, 6.205], [2.918, 1.355, 12.038], [8.208, 5.837, 6.175], [4.797, 1.151, 10.198], [2.876, 1.287, 7.752], [4.824, 0.42, 14.935], [8.455, 3.114, 7.819], [5.592, 3.574, 6.071], [9.005, 8.864, 12.377], [9.53, 8.482, 6.415], [0.432, 0.506, 7.744], [6.58, 5.996, 6.128], [1.726, 0.815, 5.466], [1.948, 4.503, 13.332], [4.114, 5.325, 7.062], [0.811, 6.047, 8.755], [7.326, 1.817, 5.79], [7.488, 6.434, 10.697], [6.05, 8.453, 12.435], [3.865, 0.056, 16.155], [4.968, 7.546, 11.582], [1.43, 6.865, 7.503], [4.387, 1.91, 11.569], [1.761, 5.754, 6.352], [8.921, 5.455, 13.306], [10.031, 3.904, 9.376], [8.563, 4.352, 5.52], [1.541, 4.87, 16.097], [5.712, 1.647, 7.904], [4.022, 8.297, 10.486], [5.797, 2.002, 6.333], [8.485, 0.938, 12.214], [2.737, 7.598, 8.133], [9.898, 2.016, 5.824], [8.141, 3.067, 21.721], [9.615, 10.066, 23.105], [0.94, 8.109, 16.244], [9.617, 3.066, 23.105], [1.778, 8.316, 22.002], [4.129, 8.505, 19.172], [0.411, 4.814, 23.473], [2.891, 6.566, 21.718], [3.941, 6.242, 17.824], [5.612, 6.568, 21.524], [8.47, 1.318, 23.534], [3.218, 4.816, 23.532], [8.139, 6.57, 21.722], [2.679, 1.205, 16.275], [5.606, 2.984, 19.299], [2.41, 8.21, 17.72], [0.41, 8.317, 23.476], [9.302, 6.921, 17.649], [5.61, 10.067, 21.524], [5.357, 10.126, 19.385], [4.146, 1.348, 19.774], [10.397, 6.572, 19.479], [0.364, 3.066, 21.517], [5.659, 1.316, 23.481], [2.893, 3.067, 21.717], [8.47, 8.319, 23.534], [4.364, 3.065, 23.108], [6.772, 1.288, 19.846], [7.028, 1.318, 22.009], [3.217, 1.317, 23.531], [6.403, 7.141, 17.683], [8.147, 9.244, 14.981], [7.029, 4.817, 22.008], [3.588, 8.972, 16.259], [5.318, 6.786, 19.352], [0.058, 6.28, 16.13], [0.362, 10.065, 21.518], [6.076, 4.883, 19.719], [0.362, 6.567, 21.519], [8.471, 4.819, 23.533], [0.121, 3.16, 19.501], [7.026, 8.318, 22.011], [1.78, 4.815, 22.002], [1.506, 1.327, 19.902], [3.846, 4.751, 13.26], [2.462, 4.739, 17.835], [6.373, 4.68, 16.232], [4.362, 10.066, 23.108], [8.229, 4.159, 13.97], [6.835, 10.009, 17.94], [9.34, 8.334, 19.813], [8.042, 8.36, 18.25], [1.779, 1.317, 22.001], [9.615, 6.567, 23.105], [1.392, 8.275, 19.768], [5.659, 4.816, 23.478], [1.661, 4.689, 19.828], [4.362, 6.565, 23.108], [5.614, 3.066, 21.523], [8.088, 1.105, 18.032], [6.978, 2.804, 17.784], [9.414, 9.884, 17.774], [3.217, 8.316, 23.53], [3.927, 3.272, 18.148], [0.41, 1.317, 23.473], [6.673, 8.317, 19.894], [8.904, 1.902, 16.389], [9.527, 1.421, 19.388], [0.214, 10.02, 19.415], [2.89, 10.067, 21.718], [8.139, 10.068, 21.721], [5.658, 8.316, 23.483], [7.938, 3.455, 15.902], [9.512, 4.764, 19.509], [1.407, 2.879, 17.92], [1.83, 10.152, 18.139], [5.526, 6.245, 16.052], [5.239, 4.644, 10.138], [7.701, 8.266, 13.586], [2.276, 2.982, 15.156], [4.473, 0.445, 17.645], [9.254, 4.612, 16.389], [6.531, 7.049, 14.773], [10.117, 5.062, 12.332], [7.687, 2.235, 13.024], [6.709, 2.265, 14.814], [4.091, 6.555, 12.481], [1.29, 6.428, 18.025], [4.068, 5.683, 15.073], [4.165, 3.011, 14.382], [2.781, 1.48, 18.332], [10.046, 9.493, 15.917]]}, "structure_after_r2SCAN": {"cell_angstrom": [10.5, 10.5, 29.0], "elements": "O O O Si O Si Si Si Si O O O Si O O Si O O Si O Si O O Si O Si O Si O Si O O O O O Si O O Si O Si O O O O O O Si O O O O O O O Si O Si Si Si Si O Si O O O O O Si O O O O Hf O Hf Hf O O O O O O O O O Hf Hf O O O Hf O Hf O O O O Hf O Hf O O O Hf O Hf Hf O O O O Hf Hf Hf O Hf Hf O Hf O O O Hf Hf Hf O O O Hf O Hf O O O O O O O O Hf O O O Nb O O O Nb Li Nb Li O O O O Li O O O O O Nb Li", "tags": "10100111100101111100001100001000111111010101001000010001111010110101010022122122122221112121112222212211211121221221111211112212122111212111122211111111111111111111", "positions_angstrom": [[1.648, 4.583, 10.77], [8.64, 5.703, 7.746], [2.088, 9.777, 9.404], [5.654, 4.928, 6.936], [6.681, 10.021, 9.046], [5.351, 0.379, 8.845], [5.057, 1.85, 14.209], [0.754, 4.143, 12.04], [0.961, 4.504, 9.234], [6.353, 4.644, 8.383], [8.553, 8.902, 7.628], [0.499, 2.564, 12.21], [1.719, 0.686, 8.727], [5.385, 1.502, 12.65], [7.715, 6.37, 12.238], [9.296, 10.364, 11.635], [4.386, 9.706, 8.253], [0.435, 0.012, 11.866], [2.967, 1.622, 6.158], [2.766, 3.223, 5.847], [8.082, 9.222, 9.125], [2.188, 3.916, 8.216], [7.891, 7.75, 9.87], [1.285, 1.334, 11.518], [8.873, 7.211, 5.599], [7.969, 4.474, 8.593], [9.904, 9.843, 5.587], [2.728, 4.519, 6.801], [9.018, 6.64, 14.261], [0.227, 0.651, 6.128], [0.451, 7.987, 6.969], [4.494, 1.259, 5.665], [4.311, 3.526, 11.456], [9.146, 9.995, 10.04], [7.874, 4.973, 10.163], [3.311, 8.787, 9.049], [1.391, 1.672, 9.94], [5.754, 6.45, 10.55], [8.563, 2.838, 6.205], [2.839, 1.32, 12.033], [8.208, 5.837, 6.175], [4.724, 1.094, 10.166], [2.876, 1.287, 7.752], [4.445, 0.497, 14.866], [8.455, 3.114, 7.819], [5.592, 3.574, 6.071], [8.82, 8.99, 12.479], [9.53, 8.482, 6.415], [0.432, 0.506, 7.744], [6.58, 5.996, 6.128], [1.726, 0.815, 5.466], [1.731, 4.444, 13.322], [4.114, 5.325, 7.062], [0.811, 6.047, 8.755], [7.326, 1.817, 5.79], [7.383, 6.434, 10.604], [5.955, 8.419, 12.368], [3.397, 0.188, 16.026], [4.894, 7.522, 11.496], [1.43, 6.865, 7.503], [4.287, 1.88, 11.503], [1.761, 5.754, 6.352], [8.665, 5.413, 13.202], [10.048, 3.88, 9.432], [8.563, 4.352, 5.52], [1.1, 5.035, 15.978], [5.712, 1.647, 7.904], [3.982, 8.348, 10.458], [5.797, 2.002, 6.333], [8.448, 1.055, 12.151], [2.737, 7.598, 8.133], [9.898, 2.016, 5.824], [7.518, 3.199, 21.586], [8.992, 10.198, 22.97], [0.448, 8.273, 16.139], [8.994, 3.198, 22.97], [1.155, 8.448, 21.867], [3.592, 8.618, 19.028], [-0.212, 4.946, 23.338], [2.268, 6.698, 21.583], [3.461, 6.31, 17.712], [4.989, 6.7, 21.389], [7.847, 1.45, 23.399], [2.596, 4.948, 23.397], [7.516, 6.702, 21.586], [2.216, 1.341, 16.12], [5.063, 3.111, 19.159], [1.895, 8.367, 17.597], [-0.213, 8.449, 23.341], [8.823, 7.076, 17.512], [4.988, 10.199, 21.389], [4.814, 10.238, 19.244], [3.561, 1.454, 19.653], [9.846, 6.706, 19.331], [-0.259, 3.198, 21.382], [5.036, 1.448, 23.346], [2.27, 3.199, 21.582], [7.847, 8.451, 23.399], [3.742, 3.197, 22.973], [6.185, 1.4, 19.729], [6.405, 1.45, 21.874], [2.594, 1.449, 23.396], [5.915, 7.237, 17.538], [7.83, 9.087, 15.094], [6.406, 4.949, 21.872], [3.076, 9.116, 16.149], [4.803, 6.903, 19.189], [-0.37, 6.424, 16.03], [-0.261, 10.197, 21.383], [5.554, 5.0, 19.618], [-0.261, 6.699, 21.384], [7.848, 4.951, 23.398], [-0.449, 3.289, 19.35], [6.403, 8.45, 21.876], [1.157, 4.947, 21.867], [0.936, 1.46, 19.764], [3.617, 4.736, 13.098], [1.951, 4.866, 17.725], [5.924, 4.712, 16.098], [3.739, 10.198, 22.973], [7.901, 4.175, 13.895], [6.3, 10.142, 17.804], [8.77, 8.467, 19.667], [7.522, 8.499, 18.063], [1.156, 1.449, 21.866], [8.992, 6.699, 22.97], [0.827, 8.428, 19.646], [5.036, 4.948, 23.343], [1.074, 4.815, 19.711], [3.739, 6.697, 22.973], [4.991, 3.198, 21.388], [7.556, 1.236, 17.962], [6.47, 2.935, 17.705], [8.894, 10.05, 17.658], [2.594, 8.448, 23.395], [3.405, 3.39, 18.023], [-0.213, 1.449, 23.338], [6.119, 8.45, 19.747], [8.572, 2.13, 16.495], [8.948, 1.542, 19.359], [-0.343, 10.165, 19.283], [2.267, 10.199, 21.583], [7.516, 10.2, 21.586], [5.035, 8.448, 23.348], [7.545, 3.585, 15.854], [8.955, 4.901, 19.364], [0.881, 3.016, 17.8], [1.288, 10.303, 18.005], [5.104, 6.302, 15.892], [5.071, 4.635, 10.014], [7.54, 8.192, 13.573], [1.976, 3.066, 14.902], [3.96, 0.588, 17.532], [8.818, 4.796, 16.32], [6.18, 7.025, 14.643], [9.92, 4.992, 12.331], [7.462, 2.208, 12.979], [6.491, 2.19, 14.833], [3.995, 6.514, 12.35], [0.804, 6.569, 17.928], [3.666, 5.733, 14.916], [4.009, 3.082, 14.278], [2.24, 1.608, 18.196], [9.595, 9.655, 15.82]]}, "run_times": ["melt and quench of 2 cells with the learned potential PET-MAD, 64 runs (164 atoms): 2,127 to 5,883 s each on 4 vCPUs (AMD EPYC, Intel Xeon).", "r²SCAN relaxation, 125 runs (164 atoms): 100 to 627 s each on 16 vCPUs (AMD EPYC, Intel Xeon).", "HSE06 single point, 4 runs (164 atoms): 667 to 823 s each on 16 vCPUs (AMD EPYC, Intel Xeon)."]}